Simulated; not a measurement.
{"formula": "SrPd2Ga5", "space_group": "Immm", "property": "phonon-limited electrical resistivity", "method": {"name": "Harmonic phonons and their coupling to the electrons by linear response in r²SCAN, without spin–orbit coupling, and then the Boltzmann equation, whose result our own script scales to the converged plasma energy", "program": "dft", "known_error": "In our tests it gave 0.35 to 1.6 times the measured resistivities of 37 compounds, and typically 0.85 times."}, "notes": ["The mesh of phonons stands for a supercell 12 Å wide. The electrons' smearing of 0.4 eV, with which the phonons were calculated, can hide a weak charge-density wave. For the sums over the Fermi surface, the phonons and their coupling were interpolated onto a much denser mesh.", "The resistivity that is given without an axis is the inverse of the conductivity's mean over directions, the mean free path is a mean too, and the plasma energy a root mean square.", "In our tests on 20 superconductors, λ in r²SCAN was typically 1.5 times the value inferred from experiment."], "caution": "Some of these results are doubtful; see the notes after them.", "values": {"resistivity_300K_microohm_cm": 24, "resistivity_by_axis_300K_microohm_cm": {"a": 20, "b": 32, "c": 22}, "resistivity_rise_300K_percent_per_K": 0.34, "resistivity_77K_microohm_cm": 5.0, "resistivity_of_8nm_wire_along_best_of_three_axes_300K_microohm_cm": 39, "current_weighted_mean_free_path_300K_nm": 7.5, "drude_lifetime_300K_fs": 7.6, "electronic_thermal_conductivity_by_wiedemann_franz_300K_W_per_m_K": 31, "plasma_energy_eV": 5.2, "plasma_energy_by_axis_eV": {"a": 5.7, "b": 4.5, "c": 5.3}, "root_mean_square_fermi_speed_1e6_m_per_s": 0.87, "states_of_both_spins_at_fermi_level_per_eV_per_atom": 0.26, "electron_phonon_coupling_lambda": 0.53, "transport_electron_phonon_coupling": 0.54, "phonon_energy_below_which_half_of_the_transport_coupling_lies_meV": 8.5, "phonon_energy_below_which_half_of_the_resistivity_at_77K_lies_meV": 7.7}, "structure": {"cell": {"a": 4.122, "b": 7.212, "c": 10.105}, "sites": [["Sr", "2a", 0, 0, 0], ["Pd", "4j", 0.5, 0, 0.2617], ["Ga", "2d", 0.5, 0, 0.5], ["Ga", "8l", 0, 0.1911, 0.354]], "relaxed_in": "r²SCAN", "starting_structure": "a calculated one from the Alexandria database"}, "ground_state": {"method": "r²SCAN", "program": "dft", "energy_above_hull_meV_per_atom": 37, "magnetic_order": "none"}, "notes_on_the_results": {"notes": ["In μΩ cm, the resistivity is 1207 times the transport coupling, λ_tr, over the square of the plasma energy in eV, times 0.98 for how fully 300 K excites the phonons, and times 1.01 for the rest: the current favours the states that scatter least, and the bands change within kT of the Fermi level. The rise with temperature and the value at 77 K are by Ziman's formula, which at 77 K lay 10 to 80% above the full Boltzmann equation in our tests.", "The wire is a square one along a, the best of three directions at right angles, whose walls scatter every electron diffusely. Wires in other directions may differ: in our two tests on cubic metals, they gave up to 7% more in NiAl, and about twice as much in ReO₃.", "The mean free path isn't scaled to the converged plasma energy, and its convergence with the mesh for the Fermi surface wasn't checked. With an eighth of the points on the mesh for the Fermi surface, the resistivity comes out within 1%, and the wire's differs by under 1%. The full mesh's density of states is within 3% of the converged one. The phonons' own mesh wasn't refined. At q = (0.5, 0, 0.5) and q = (0.5, 0.5, 0) in the reciprocal axes of the cell that is given, where a distortion would double the primitive cell, the phonons are merely interpolated, so an instability there could be missed."]}, "run_times": {"this_property": ["r²SCAN single point, 2 runs (8 atoms): 8 s (72 k-points) and 18 s (576 k-points) on 4 vCPUs (Intel Xeon).", "r²SCAN relaxation (8 atoms, 288 k-points, 5 steps): 12 s on 16 vCPUs (Intel Xeon).", "r²SCAN DFPT electron–phonon coupling with its ground state, Boltzmann resistivity and Eliashberg equations (8 atoms, 324 k-points, 12-point q-mesh, 6,144-point fine k- and q-mesh): 20 min on 60 vCPUs (Intel Xeon).", "Together these used 20 vCPU-hours."]}}